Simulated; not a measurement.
{"formula": "Gd3InO6", "space_group": "R-3", "property": "lattice thermal conductivity", "of": {"temperature_K": 300}, "method": {"name": "the phonons' Boltzmann equation with three-phonon, four-phonon and isotope scattering but none by spins, and wave-like tunnelling between branches, on forces from r²SCAN", "program": "The DFT code, phono3py 4.13 and FourPhonon 1.3, with our own scripts for the force constants", "known_error": "In our test of r²SCAN near 300 K on 44 crystals that are bonded in three dimensions, it lay typically 13% above single crystals' measured values and 50% above polycrystals', and one in ten was off by a factor of 2. None of those was a metal or a magnet, or held hydrogen."}, "notes": ["The crystal is taken as perfectly ordered, and any mixing of its elements on one kind of site, as in a solid solution, would usually lower the conductivity, and greatly if their masses differ widely.", "The conductivity is a mean over directions, for the perfect lattice as it is at 0 K, whether or not that survives to this temperature.", "The force constants were fitted to the forces in 70 randomly displaced supercells, with Born charges found by perturbation theory with PBEsol, on the crystal as relaxed in that.", "The forces are those of the antiferromagnetic state that was calculated, at 0 K. Heat that the spins carry is left out, and so is their scattering of phonons. That scattering would lower the lattice's part, above all where the spins are disordered. In our test at 300 K, MnF₂, MnO and MnTe, and NiO and Fe₂O₃ with a U, came out at 0.7 to 1.4 times their measured conductivities, but Cr₂O₃ at 3.4 times.", "The strongest bonds set the cubic forces' share, which says little of a loosely held atom.", "The carriers' medians are weighted by the heat that each mode carries, and that of the free path needn't be the product of the other two. These medians follow whichever modes still carry the heat, so more scattering can raise them.", "Branches are counted from the lowest at each wavevector.", "The phonons' mesh has 375 wavevectors, and a listed mode's share of the heat is that of all its equivalent wavevectors together. The modes nearest Γ also stand for the longer waves that the mesh misses, so their shares, and those of the lowest frequencies, depend on the mesh.", "Tunnelling between branches is in the conductivity, and is left out of the shares of the heat and of the medians.", "The grains' walls are taken to scatter every phonon. The values by axis within one grain have the bulk crystal's tunnelling.", "An element's sites are numbered in the order in which the structure lists them.", "The heat capacity and the diffusivity too are the vibrations' alone.", "Wavevectors q are in the reciprocal axes of the conventional cell.", "The remaining notes are on the crystal's structure and ground state.", "The gap in r²SCAN is typically 20 to 30% too narrow, by our tests.", "r²SCAN can choose the wrong magnetic order, or give one to a crystal that really has none."], "caution": "The crystal's structure or ground state is in some doubt; see the notes after the results.", "structure": {"cell": {"a": 9.666, "c": 11.167}, "sites": [["Gd", "18f", 0.0404, 0.2665, 0.2062], ["In", "3a", 0, 0, 0], ["In", "3b", 0, 0, 0.5], ["O", "18f", 0.0281, 0.1864, 0.8771], ["O", "18f", 0.0276, 0.2117, 0.4033]], "relaxed_in": "r²SCAN", "starting_structure": "a calculated one from the Materials Project"}, "values": {"conductivity_W_per_m_K": 11, "conductivity_by_axis_W_per_m_K": {"a": 11, "b": 11, "c": 9.7}, "isotopically_pure_conductivity_W_per_m_K": 11, "conductivity_in_100_nm_grains_W_per_m_K": 5.3, "conductivity_by_axis_within_one_100_nm_grain_W_per_m_K": {"a": 5.5, "b": 5.5, "c": 4.7}, "frequency_below_which_heat_is_carried_in_100_nm_grains_cm-1": {"50%": 69, "90%": 153}, "percent_of_heat_by_the_lowest_three_branches_in_100_nm_grains": 60, "lattice_thermal_diffusivity_mm2_per_s": 4.7, "isochoric_heat_capacity_MJ_per_m3_K": 2.28, "heat_carriers": {"median_free_path_nm": 120, "median_speed_km_per_s": 2.6, "median_lifetime_ps": 39, "percent_of_heat_capacity_that_carries_half_the_heat": 0.58}, "frequency_below_which_heat_is_carried_cm-1": {"50%": 50, "90%": 123}, "percent_of_heat_by_frequency_cm-1": {"0 to 20": 5, "20 to 40": 30, "40 to 60": 32, "60 to 80": 12, "80 to 100": 7, "100 to 120": 4, "120 to 140": 3, "140 to 160": 3, "over 160": 4}, "percent_of_heat_by_branch": {"1": 26, "2": 30, "3": 23, "4": 3, "5": 3, "6": 1, "7 to 60": 14}, "modes_that_carry_the_most_heat": [{"branch": 3, "at": "q = (1/5, 0, 0)", "equivalent_wavevectors": 6, "frequency_cm-1": 44, "speed_km_per_s": 5.4, "lifetime_ps": 58, "percent_of_heat": 7.2}, {"branch": 2, "at": "q = (1/5, 0, 0)", "equivalent_wavevectors": 6, "frequency_cm-1": 24, "speed_km_per_s": 3.0, "lifetime_ps": 150, "percent_of_heat": 5.5}, {"branch": 3, "at": "q = (0, 1/5, 1/5)", "equivalent_wavevectors": 6, "frequency_cm-1": 54, "speed_km_per_s": 5.2, "lifetime_ps": 48, "percent_of_heat": 4.4}, {"branch": 1, "at": "q = (1/5, 0, 0)", "equivalent_wavevectors": 6, "frequency_cm-1": 20, "speed_km_per_s": 2.5, "lifetime_ps": 160, "percent_of_heat": 4.3}, {"branch": 3, "at": "q = (1/5, 0, 1/5)", "equivalent_wavevectors": 6, "frequency_cm-1": 53, "speed_km_per_s": 5.2, "lifetime_ps": 38, "percent_of_heat": 3.5}, {"branch": 2, "at": "q = (1/5, 0, 1/5)", "equivalent_wavevectors": 6, "frequency_cm-1": 29, "speed_km_per_s": 2.9, "lifetime_ps": 110, "percent_of_heat": 3.0}, {"branch": 1, "at": "q = (0, 0, 1/5)", "equivalent_wavevectors": 2, "frequency_cm-1": 16, "speed_km_per_s": 2.6, "lifetime_ps": 340, "percent_of_heat": 2.5}, {"branch": 2, "at": "q = (0, 0, 1/5)", "equivalent_wavevectors": 2, "frequency_cm-1": 16, "speed_km_per_s": 2.6, "lifetime_ps": 340, "percent_of_heat": 2.5}], "heat_capacity_weighted_anharmonic_linewidth_percent_of_frequency": 1.7, "cubic_forces_at_classical_thermal_displacements_percent_of_harmonic": 16, "four_phonon_percent_of_heat_carrying_phonons_scattering": 3, "tunnelling_percent_of_conductivity": 4}, "ground_state": {"method": "r²SCAN", "program": "dft", "energy_above_hull_meV_per_atom": 8, "magnetic_order": "antiferromagnetic"}, "notes_on_the_results": {"notes": ["The conductivity would be 3% higher without four-phonon scattering, and unchanged in the relaxation-time approximation.", "Our own correction for the longest sound waves, which phono3py's mesh samples poorly, gives 16% of the conductivity.", "Tunnelling isn't calculated again for the mean values without four-phonon scattering, with one isotope of each element and in grains, but is held at 0.45 W/(m K).", "By the fitted force constants, the lowest optical mode at Γ is 78 cm⁻¹, with 77% of its kinetic energy on Gd, 13% on In (12% on In1) and 10% on O; and the lowest mode of the waves that double the cell, at q = (1/2, 0, 1/2), is 56 cm⁻¹, with 73% of its kinetic energy on Gd, 17% on In (17% on In2) and 11% on O.", "A separate calculation of its harmonic spectrum, by frozen waves, found no imaginary mode at its own wavevectors.", "The remaining notes are on the crystal's structure and ground state.", "Learned potentials relaxed some other structures of this formula and put them higher, and DFT didn't calculate them, so one may still be lower."]}, "run_times": {"this_property": ["Drawing of randomly displaced supercells: 3 s on 4 vCPUs (AMD EPYC).", "r²SCAN single point, 74 runs (spin-polarised): from 17 s (60 atoms, 4 k-points) to 92 s (100 atoms, 2×2×2 k-mesh) on 16 vCPUs (AMD EPYC), summing to 49 min.", "PBEsol single point (20 atoms, 32 k-points, spin-polarised): 18 s on 4 vCPUs (AMD EPYC).", "PBEsol single point (20 atoms, 128 k-points, spin-polarised): 19 s on 16 vCPUs (AMD EPYC).", "PBEsol relaxation (20 atoms, 32 k-points, spin-polarised, 6 steps): 12 s on 16 vCPUs (AMD EPYC).", "PBEsol single point with band energies, 3 runs (20 atoms, 128 k-points, spin-polarised): from 20 s (bands at 17 k-points) to 39 s (bands at 55 k-points) on 16 vCPUs (AMD EPYC), summing to 82 s.", "PBEsol DFPT permittivity and Born charges with their ground state (20 atoms, 32 k-points, 144-point k-mesh for the field's response in a reduced basis, spin-polarised): 3.9 min on 16 vCPUs (AMD EPYC).", "phono3py and FourPhonon, phonon Boltzmann transport with three-phonon scattering and randomly sampled four-phonon processes, after a fit of force constants to given forces (20 atoms, 375 three-phonon q-points): 4.6 min on 16 vCPUs (AMD EPYC).", "Together these used 16 vCPU-hours."]}}